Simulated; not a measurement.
{"formula": "MgNi6Al5", "space_group": "Immm", "property": "relaxed structure and formation energy", "method": {"name": "r²SCAN", "program": "dft", "known_error": "On alloys and other crystals with few anions or none in our tests, it missed measured formation enthalpies by 0.05 eV per atom and volumes by 1.5% on average. Its competing phases and elements may have used any of our builds. Put on one zero, their energies agreed within 0.13 meV per atom in nine of ten, but about one magnetic run in fifty ended in another state."}, "notes": ["A learned potential took the relaxation's first steps, and DFT finished it. No distortion of lower symmetry was looked for, except any that an order of spins or orbitals brings, so the crystal may be unstable against one.", "The hull is built from a list of measured and predicted phases of these elements, in the same method. Most of those were relaxed by a learned potential and then loosely by DFT, which in a few left the potential's cell as it was.", "In our tests the cohesive energies of 22 transition metals missed by 0.4 eV per atom on average, and a compound carries its elements' errors in proportion.", "The states at the Fermi level are averaged over about 0.1 eV.", "A label such as Ni1 counts that element's sites, in the structure's order.", "The formation energy is relative to hcp Mg, ferromagnetic fcc Ni and fcc Al.", "Our list of phases has no other structure of this formula, so none was compared."], "values": {"formation_energy_eV_per_atom": -0.588, "energy_above_hull_meV_per_atom": 6, "cohesive_energy_eV_per_atom": 4.55, "band_gap_eV": 0.0, "states_at_fermi_level_per_eV_per_atom": 0.43, "unenhanced_sommerfeld_coefficient_mJ_per_K2_per_mol_of_atoms": 1.02, "density_g_per_cm3": 5.89, "volume_Å3_per_atom": 12.01, "magnetic_order": "none", "dimensions_of_bonding": 3, "is_polar": false, "nearest_neighbours_Å": {"Ni–Al": 2.46, "Mg–Ni": 2.54}, "neighbours": {"Mg": "8 Ni (4 at 2.54 and 4 at 2.57 Å) and 6 Al (4 at 2.86 and 2 at 2.89 Å)", "Ni1": "6 Al (4 at 2.46 and 2 at 2.52 Å), 2 Mg at 2.54 Å and 5 Ni (1 at 2.74 and 4 at 2.93 Å)", "Ni2": "7 Al at 2.46 to 2.53 Å, 1 Mg at 2.57 Å and 6 Ni at 2.80 to 2.96 Å", "Al1": "8 Ni (4 at 2.46 and 4 at 2.53 Å), 2 Mg at 2.89 Å and 4 Al at 2.89 Å", "Al2": "8 Ni (2 at 2.46, 2 at 2.47 and 4 at 2.48 Å) and 6 Al (4 at 2.89 and 2 at 2.90 Å)", "Al3": "8 Ni (2 at 2.46 and 6 at 2.52 Å), 2 Mg at 2.86 Å and 4 Al (2 at 2.89 and 2 at 2.90 Å)"}, "lowest_mixture_of_other_formulas": [{"formula": "NiAl", "space_group": "Pm-3m", "share_of_atoms": 0.75, "formation_energy_eV_per_atom": -0.676, "structure_is_from": "the Materials Project"}, {"formula": "Mg2Ni3Al", "space_group": "P6_3/mmc", "share_of_atoms": 0.25, "formation_energy_eV_per_atom": -0.345, "structure_is_from": "OQMD"}], "energy_above_that_mixture_meV_per_atom": 6}, "structure": {"cell": {"a": 4.077, "b": 5.773, "c": 12.242}, "sites": [["Mg", "2a", 0, 0, 0], ["Ni", "4h", 0, 0.2375, 0.5], ["Ni", "8l", 0, 0.2561, 0.1714], ["Al", "2d", 0.5, 0, 0.5], ["Al", "4i", 0, 0, 0.3329], ["Al", "4j", 0.5, 0, 0.1643]], "relaxed_in": "r²SCAN", "before_relaxation": {"source": "a calculated one from the Alexandria database", "space_group": "Immm", "cell": {"a": 4.121, "b": 5.818, "c": 12.388}, "sites": [["Mg", "2a", 0, 0, 0], ["Ni", "4h", 0, 0.2367, 0.5], ["Ni", "8l", 0, 0.2566, 0.172], ["Al", "2d", 0.5, 0, 0.5], ["Al", "4i", 0, 0, 0.3329], ["Al", "4j", 0.5, 0, 0.1635]]}}, "notes_on_the_results": {"notes": ["The relaxed crystal is itself among the listed phases, one from Alexandria.", "No lower state came from starting with parallel spins."]}, "run_times": {"relaxation_and_ground_state": ["The learned potential PET-OMat, first guess at the structure, which DFT may not use (12 atoms): 8 s on 4 vCPUs (AMD EPYC).", "r²SCAN single point, 5 runs (12 atoms): from 10 s (240 k-points, light settings) to 24 s (576 k-points) on 4 vCPUs (AMD EPYC), summing to 87 s.", "r²SCAN relaxation (12 atoms, 243 k-points, 5 steps): 8 s on 16 vCPUs (AMD EPYC).", "r²SCAN single point with band energies (12 atoms, 320 k-points, bands at 249 k-points): 12 s on 16 vCPUs (AMD EPYC).", "Together these used 12 vCPU-minutes."]}}